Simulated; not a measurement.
{"formula": "Tl2CuCdCl5", "space_group": "Cmc2_1", "property": "electric field gradients and quadrupole couplings", "method": {"name": "r²SCAN+rVV10", "program": "dft", "known_error": "In our tests on 74 crystals, 83 quadrupole couplings of various elements lay typically 10% from the measured ones, and within 25% four times in five, though small ones can be far off."}, "notes": ["The gradients are for atoms at rest. Vzz is the tensor's principal value of largest size. A coupling is the size of eQVzz/h, for the isotope's tabulated quadrupole moment Q (Stone, IAEA, INDC(NDS)-0833, 2021). A site's number counts its element's sites in the structure's order.", "Spin–orbit coupling is left out, which can move the gradients at and beside Tl. In our tests it moved some heavy elements' by next to nothing, and Bi's in Bi₂Se₃ by over half.", "We haven't compared a gradient at Tl1 and Tl2 with measurement, so the known error doesn't cover it.", "The remaining notes are on the crystal's structure and ground state.", "r²SCAN binds monovalent Cu in halides too weakly against divalent Cu and the metal, by 0.3 to 0.5 eV for each Cu atom in our tests against measurement. So it makes the real CuCl, CuBr and CuI unstable, and halides with less Cu too stable.", "r²SCAN+rVV10 puts Cu's and Ag's filled d levels too high, so such a compound's gap is typically 1 to 2 eV too narrow, and can close.", "With spin–orbit coupling a gap in r²SCAN+rVV10 is usually too narrow, so it needn't be nearer the real one than the gap without."], "caution": "Some of these results are doubtful; see the notes after them.", "values": {"sites": {"Tl1": {"Vzz_1e21_V_per_m2": 7.7, "asymmetry": 0.98}, "Tl2": {"Vzz_1e21_V_per_m2": 5.29, "asymmetry": 0.64}, "Cu": {"Vzz_1e21_V_per_m2": 7.66, "asymmetry": 0.16, "Vzz_axis": "at 85° to its shortest bond (to Cl)", "isotope": "63Cu", "quadrupole_coupling_size_MHz": 40.8, "highest_NQR_line_MHz": 20.5}, "Cd": {"Vzz_1e21_V_per_m2": 2.69, "asymmetry": 0.32}, "Cl1": {"Vzz_1e21_V_per_m2": -5.63, "asymmetry": 0.75, "isotope": "35Cl", "quadrupole_coupling_size_MHz": 11.1, "highest_NQR_line_MHz": 6.06}, "Cl2": {"Vzz_1e21_V_per_m2": -7.6, "asymmetry": 0.51, "isotope": "35Cl", "quadrupole_coupling_size_MHz": 15.0, "highest_NQR_line_MHz": 7.83}, "Cl3": {"Vzz_1e21_V_per_m2": -4.07, "asymmetry": 0.79, "isotope": "35Cl", "quadrupole_coupling_size_MHz": 8.03, "highest_NQR_line_MHz": 4.41}, "Cl4": {"Vzz_1e21_V_per_m2": 5.67, "asymmetry": 0.51, "isotope": "35Cl", "quadrupole_coupling_size_MHz": 11.2, "highest_NQR_line_MHz": 5.84}, "Cl5": {"Vzz_1e21_V_per_m2": 5.0, "asymmetry": 0.52, "isotope": "35Cl", "quadrupole_coupling_size_MHz": 9.87, "highest_NQR_line_MHz": 5.15}}}, "structure": {"cell": {"a": 3.944, "b": 17.76, "c": 13.097}, "sites": [["Tl", "4a", 0, 0.1155, 0], ["Tl", "4a", 0, 0.1304, 0.3656], ["Cu", "4a", 0, 0.4612, 0.2597], ["Cd", "4a", 0, 0.1984, 0.6724], ["Cl", "4a", 0, 0.0469, 0.6701], ["Cl", "4a", 0, 0.2989, 0.0388], ["Cl", "4a", 0, 0.3128, 0.3099], ["Cl", "4a", 0, 0.344, 0.6805], ["Cl", "4a", 0, 0.5046, 0.4193]], "relaxed_in": "r²SCAN+rVV10", "starting_structure": "a calculated one from the Alexandria database"}, "ground_state": {"method": "r²SCAN+rVV10", "program": "dft", "energy_above_hull_meV_per_atom": 24, "magnetic_order": "none"}, "notes_on_the_results": {"notes": ["By Löwdin's projections, Cu's d orbitals hold 9.88 electrons, and dxy + dx²−y² − (dxz + dyz)/2 − dz² is 0.00, with z along the axis of Vzz. These counts move charge from anions to cations, so they compare only between sites with like neighbours, and to about 0.03 electron. A positive imbalance makes Vzz more positive, but uneven p orbitals, which aren't counted, often outweigh it.", "Where the asymmetry is near 1, Vzz's sign and axis say little."]}, "run_times": {"this_property": ["r²SCAN+rVV10 single point with electric field gradients (18 atoms, 120 k-points): 23 s on 16 vCPUs (Intel Xeon).", "r²SCAN+rVV10 single point (18 atoms, 120 k-points): 55 s on 16 vCPUs (Intel Xeon).", "Together these used 21 vCPU-minutes."]}}